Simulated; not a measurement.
{"formula": "Li7Ge2", "space_group": "Cmmm", "property": "Seebeck coefficient against doping and temperature", "of": {"carriers": "holes"}, "method": {"name": "Boltzmann equation at a constant relaxation time, on HSE06's bands with spin–orbit coupling, as our own script fitted them to its levels and r²SCAN's", "program": "The DFT code and BoltzTraP2 26.3.1", "known_error": "In our tests on five undoped semimetals at 300 K, it had the wrong sign in two, and missed the measured coefficients by 8 to 79 μV/K, while it gave another, Fe₂VAl, a false gap of about 1 eV. In later tests with the DFT code on ScAs and WSi₂, whose bands overlap by over 1 eV, it had the right signs, and missed their small coefficients by up to 7 μV/K. Our only test on a doped crystal whose bands overlap by over 0.1 eV in r²SCAN was Cu₃SbSe₄, which is really a semiconductor, and there it missed measured coefficients by up to 370 μV/K."}, "notes": ["Each mass is that of one parabolic band with as many holes and the same conductivity or Seebeck coefficient. Those are of the holes alone, and count the undoped crystal's own among them. The Seebeck mass is null where no such band was found.", "The values without an axis are for grains of all orientations side by side.", "While one sign of carrier conducts, the coefficient depends on how the relaxation time changes with energy, and not on its length. The second set of values has scattering in proportion to the density of states, which in doped crystals missed measurements by more, nearly always falling short, and sometimes had the wrong sign. Among undoped semimetals it had the measured sign in CoSi, NbP, NbAs, TaAs and ScAs, but on r²SCAN's bands not in Fe₂VAl.", "Doping only moves the Fermi level in the static crystal's bands, which is crude at 10²¹ per cm³. Phonon drag and polarons are left out, and whether the crystal can be so doped or so heated isn't calculated.", "The remaining notes are on the crystal's structure and ground state.", "A real form can lie above another if it is made at high pressure or temperature. DFT can also misrank two forms, as r²SCAN puts rutile above anatase, and hcp Co above bcc."], "caution": "Some of these results are doubtful; see the notes after them.", "values": {"net_doping_per_cm3": [1e+18, 1e+19, 1e+20, 1e+21], "seebeck_coefficient_microvolt_per_K": {"300 K": [-3, -3, -4, -6], "600 K": [-6, -6, -7, -10], "900 K": [-8, -8, -8, -11]}, "seebeck_coefficient_with_scattering_by_density_of_states_microvolt_per_K": {"300 K": [2, 2, 1, 3], "600 K": [6, 6, 5, 2], "900 K": [8, 8, 7, -4]}, "seebeck_coefficient_by_axis_microvolt_per_K": {"a": {"300 K": [-10, -10, -11, -18], "600 K": [-21, -21, -22, -31], "900 K": [-29, -29, -30, -37]}, "b": {"300 K": [-13, -13, -14, 9], "600 K": [-23, -23, -22, 4], "900 K": [-29, -29, -27, 3]}, "c": {"300 K": [0, 0, 0, -4], "600 K": [0, 0, 0, -6], "900 K": [1, 1, 0, -5]}}, "conductivity_over_relaxation_time_1e18_per_ohm_m_s": {"300 K": [140, 140, 140, 120], "600 K": [140, 140, 140, 120], "900 K": [140, 140, 140, 120]}, "conductivity_over_relaxation_time_by_axis_1e18_per_ohm_m_s": {"a": {"300 K": [98, 97, 95, 72], "600 K": [97, 96, 94, 71], "900 K": [95, 95, 93, 72]}, "b": {"300 K": [26, 26, 25, 21], "600 K": [26, 26, 25, 23], "900 K": [27, 27, 26, 24]}, "c": {"300 K": [290, 290, 290, 280], "600 K": [290, 290, 290, 280], "900 K": [290, 290, 290, 280]}}, "undoped_seebeck_coefficient_microvolt_per_K": {"300 K": -3, "600 K": -6, "900 K": -8}, "undoped_seebeck_coefficient_with_scattering_by_density_of_states_microvolt_per_K": {"300 K": 2, "600 K": 6, "900 K": 8}, "undoped_seebeck_coefficient_by_axis_microvolt_per_K": {"a": {"300 K": -10, "600 K": -21, "900 K": -29}, "b": {"300 K": -13, "600 K": -23, "900 K": -29}, "c": {"300 K": 0, "600 K": 0, "900 K": 1}}, "undoped_conductivity_over_relaxation_time_1e18_per_ohm_m_s": {"300 K": 140, "600 K": 140, "900 K": 140}, "undoped_conductivity_over_relaxation_time_by_axis_1e18_per_ohm_m_s": {"a": {"300 K": 98, "600 K": 97, "900 K": 95}, "b": {"300 K": 26, "600 K": 26, "900 K": 27}, "c": {"300 K": 290, "600 K": 290, "900 K": 290}}, "undoped_carriers_of_each_sign_per_cm3": {"300 K": 1.4e+21, "600 K": 1.4e+21, "900 K": 1.4e+21}, "fermi_level_below_the_valence_band_top_eV": {"300 K": [0.87, 0.87, 0.88, 1.04], "600 K": [0.87, 0.87, 0.89, 1.04], "900 K": [0.88, 0.88, 0.89, 1.04]}, "conductivity_mass_in_electron_masses": {"300 K": [0.47, 0.47, 0.47, 0.55], "600 K": [0.47, 0.47, 0.48, 0.56], "900 K": [0.48, 0.48, 0.49, 0.57]}, "seebeck_mass_in_electron_masses": {"300 K": [null, null, null, null], "600 K": [0.14, 0.14, 0.13, null], "900 K": [0.16, 0.16, 0.15, 0.12]}, "overlap_of_these_bands_eV": 1.53}, "structure": {"cell": {"a": 9.16, "b": 13.179, "c": 4.477}, "sites": [["Li", "2a", 0, 0, 0], ["Li", "2c", 0.5, 0, 0.5], ["Li", "4g", 0.3399, 0, 0], ["Li", "4j", 0, 0.1722, 0.5], ["Li", "8p", 0.1831, 0.161, 0], ["Li", "8q", 0.1574, 0.3423, 0.5], ["Ge", "4h", 0.154, 0, 0.5], ["Ge", "4i", 0, 0.3204, 0]], "relaxed_in": "r²SCAN", "starting_structure": "a calculated one from the Materials Project"}, "ground_state": {"method": "r²SCAN", "program": "dft", "energy_above_hull_meV_per_atom": 19, "magnetic_order": "none"}, "notes_on_the_results": {"notes": ["The bands are r²SCAN's, corrected by a fit to HSE06's own levels at 52 k-points. Near the edges the fit misses a point that is left out of it by about 2 meV, on average.", "The bands have an overlap of 1.53 eV, against an overlap of 1.44 eV in r²SCAN with spin–orbit coupling. A narrow gap or an overlap can change much with the method, and these results with it. HSE06 was made self-consistent on a thin k-mesh, which can widen a narrow gap by about 0.05 eV.", "Within 0.3 eV of their top, the valence bands have maxima at a point near k = (0.5, 0, 0) (2 valleys). Here k is in the reciprocal axes of the conventional cell. Valleys with a barrier of under 15 meV between them count as one.", "BoltzTraP2 interpolated the bands from 709 k-points that symmetry leaves distinct, and misses further points in and around the overlap by about 3 meV.", "If the real crystal has a gap, even HSE06 may leave it too narrow or closed, since the structure was relaxed without one, which can move the bonds that set it.", "The undoped crystal's own electrons and holes change the coefficient by 10 μV/K or more up to 10²¹ per cm³ at 300 K, up to 10²¹ at 600 K and up to 10²¹ at 900 K, and the second set's often at heavier doping and lower temperature too. Those values, of which some even have their sign reversed, hang on the overlap, and on giving electrons and holes the same relaxation time.", "The undoped values hang on the overlap, and the coefficient above all on the assumption that electrons and holes have the same relaxation time. At 300, 600 and 900 K the two sets disagree even in its sign, so the bands alone don't settle it.", "No doping that was calculated gives the coefficient the carriers' own sign, so they have no power factor.", "The remaining notes are on the crystal's structure and ground state.", "Another structure of this formula, one built by analogy with a form of Li₇Pb₂, in space group P-3m1, lies 9 meV per atom below the crystal."]}, "run_times": {"this_property": ["r²SCAN+SOC single point with band energies, 10 runs (18 atoms, 225 k-points): from 18 s (bands at 33 k-points) to 44 s (bands at 131 k-points) on 16 vCPUs (AMD EPYC), summing to 5.4 min.", "Gaussian-process model of a hybrid's correction to the bands, 3 runs: 1 s each on 4 vCPUs (Intel Xeon), summing to 3 s.", "HSE06+SOC single point with band energies, 2 runs (18 atoms, 12 k-points, light settings): 88 s (bands at 20 k-points) and 1.8 min (bands at 26 k-points) on 16 vCPUs (AMD EPYC).", "BoltzTraP2, band interpolation and Boltzmann transport (18 atoms, 11 bands, 709 irreducible k-points): 15 s on 4 vCPUs (Intel Xeon).", "BoltzTraP2, band interpolation and search for valleys (18 atoms, 11 bands, 709 irreducible k-points): 11 s on 4 vCPUs (Intel Xeon).", "Together these used 2.3 vCPU-hours."]}}